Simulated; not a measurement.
{"formula": "Fe2TaGe", "space_group": "Fm-3m", "property": "magnetic ground state among collinear orders", "method": {"name": "r²SCAN", "program": "dft", "known_error": "On metals of V to Ni other than oxides and halides in our tests, it told rightly whether a magnet has a net moment or is an antiferromagnet in 82 of 96, made strong magnets' net moments 14% too large on average, and gave moments to 13 of 22 that have no magnetic order. Its competing phases and elements may have used any of our builds. Put on one zero, their energies agreed within 0.13 meV per atom in nine of ten, but about one magnetic run in fifty ended in another state."}, "notes": ["The moments are spins alone, and a site's is that within a sphere whose radius is about 0.4 of its atom's shortest bond.", "The values with spin–orbit coupling rest on a further run, with no atom moved and the spins started along c. All the others leave it out.", "r²SCAN puts the magnetic metals Cr, Fe and Co too low in energy beside many of their compounds, so one that has been made can seem unstable, most of all where that element is among its competing phases.", "Plain r²SCAN's moments in the antiferromagnetic metals that we tested were about right where the measured ones are large, but 1 to 2 μB too high where those are about 2 μB or less. Plain r²SCAN also gives moments, small or large, to many metals that have no magnetic order."], "caution": "Some of these results are doubtful; see the notes after them.", "values": {"magnetic_order": "antiferromagnetic", "kind_of_order_is_decided_in_this_method": true, "net_moment_μB_per_formula_unit": 0.0, "site_moments_μB": {"Fe": [1.6, -1.6]}, "with_spin_orbit": {"sizes_of_spin_moments_μB": {"Fe": 1.59}}, "without_it_on_the_same_k_points": {"sizes_of_spin_moments_μB": {"Fe": 1.6}}, "list_of_orders": [{"order": "the ground state's order (spins opposed in 1/3 of the Fe–Fe pairs at 2.94 Å)", "energy_meV_per_magnetic_atom": -113}, {"order": "spins opposed in half of the Fe–Fe pairs at 2.94 Å", "energy_meV_per_magnetic_atom": -54}, {"order": "spins opposed in 2/3 of the Fe–Fe pairs at 2.94 Å (1.2 μB on Fe)", "energy_meV_per_magnetic_atom": -1.5}, {"order": "parallel spins (0.7 μB on Fe)", "energy_meV_per_magnetic_atom": 0}, {"order": "spins opposed in all of the Fe–Fe pairs at 2.94 Å (1.1 μB on Fe)", "energy_meV_per_magnetic_atom": 130}]}, "structure": {"cell": {"a": 5.929}, "sites": [["Fe", "8c", 0.25, 0.25, 0.25], ["Ta", "4a", 0, 0, 0], ["Ge", "4b", 0.5, 0.5, 0.5]], "relaxed_in": "r²SCAN", "starting_structure": "a calculated one from the Open Quantum Materials Database"}, "ground_state": {"method": "r²SCAN", "program": "dft", "energy_above_hull_meV_per_atom": 108}, "notes_on_the_results": {"notes": ["By their coarse meshes of k-points, the list's energies can be several meV off.", "Spins are opposed in 1/3 of the Fe–Fe pairs at 2.96 Å and in 2/3 at 4.19 Å. The spins form alternating (100) layers, 3.0 Å apart.", "This is the lowest state found from 13 collinear starts. The list's distances and energies, per Fe, are from rougher runs with fewer k-points, on the structure relaxed from parallel spins. With the two compared states relaxed and with the full k-points, this state lies 143 meV per Fe below parallel spins. The list leaves out further states, from +2.2 up.", "In its magnetic order, a distortion strains the crystal by up to 2.7%, which is averaged out in the structure that is given."]}}